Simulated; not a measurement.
{"formula": "Ta3WMn8", "space_group": "P1", "property": "electric field gradients and quadrupole couplings", "method": {"name": "r²SCAN", "program": "dft", "known_error": "In our tests on 74 crystals, none a known magnet or with a U, 83 quadrupole couplings lay typically 10% from the measured ones, but small ones can be far off, and in four salts with nearly degenerate d orbitals Fe's Mössbauer splittings were mostly 1.6 to 3 times too large."}, "notes": ["The gradients are for atoms at rest. Vzz is the tensor's principal value of largest size. A coupling is the size of eQVzz/h, for the isotope's tabulated quadrupole moment Q (Stone, IAEA, INDC(NDS)-0833, 2021). A site's number counts its element's sites in the structure's order.", "Spin–orbit coupling is left out, which can move the gradients at and beside Ta and W. In our tests it moved some heavy elements' by next to nothing, and Bi's in Bi₂Se₃ by over half.", "We haven't compared a gradient at W with measurement, so the known error doesn't cover it.", "The gradients are those of the magnetic state, whose order, uneven filling of the orbitals or slight distortion can give a site a gradient or an asymmetry that the structure's symmetry forbids. Where it makes a site's atoms differ, the largest is given. An NQR line leaves out the hyperfine field of that order, which would split it.", "The remaining notes are on the crystal's structure and ground state.", "r²SCAN can give a metal moments that are too large, or that the real one lacks, and can choose the wrong order."], "caution": "Some of these results are doubtful; see the notes after them.", "structure": {"cell": {"a": 4.911, "b": 4.914, "c": 7.967, "alpha": 89.97, "beta": 89.89, "gamma": 60.07}, "sites": [["Ta", "1a", 0, 0, 0], ["Ta", "1a", 0, 0, 0.3748], ["Ta", "1a", 0.3338, 0.3323, 0.5106], ["W", "1a", 0.33, 0.3357, 0.8769], ["Mn", "1a", 0.0485, 0.478, 0.1884], ["Mn", "1a", 0.3412, 0.8149, 0.6905], ["Mn", "1a", 0.5197, 0.9925, 0.1908], ["Mn", "1a", 0.5236, 0.4836, 0.1895], ["Mn", "1a", 0.6669, 0.6666, 0.9404], ["Mn", "1a", 0.6707, 0.663, 0.4399], ["Mn", "1a", 0.8492, 0.8116, 0.691], ["Mn", "1a", 0.8533, 0.2887, 0.691]], "relaxed_in": "r²SCAN", "starting_structure": "a guess, made by putting other elements into another crystal's structure, and relaxing or resizing it with learned potentials"}, "values": {"sites": {"Ta1": {"Vzz_1e21_V_per_m2": 4.59, "asymmetry": 0.7, "isotope": "181Ta", "quadrupole_coupling_size_MHz": 352, "highest_NQR_line_MHz": 71.5}, "Ta2": {"Vzz_1e21_V_per_m2": -4.09, "asymmetry": 0.97, "isotope": "181Ta", "quadrupole_coupling_size_MHz": 314, "highest_NQR_line_MHz": 60.4}, "Ta3": {"Vzz_1e21_V_per_m2": -4.99, "asymmetry": 0.89, "isotope": "181Ta", "quadrupole_coupling_size_MHz": 383, "highest_NQR_line_MHz": 75.1}, "W": {"Vzz_1e21_V_per_m2": -5.63, "asymmetry": 0.57}, "Mn1": {"Vzz_1e21_V_per_m2": -0.87, "asymmetry": 0.71, "Vzz_axis": "at 84° to its shortest bond (to Mn)", "isotope": "55Mn", "quadrupole_coupling_size_MHz": 6.94, "highest_NQR_line_MHz": 1.93}, "Mn2": {"Vzz_1e21_V_per_m2": -2.78, "asymmetry": 0.34, "Vzz_axis": "towards a neighbouring Mn", "isotope": "55Mn", "quadrupole_coupling_size_MHz": 22.2, "highest_NQR_line_MHz": 6.51}, "Mn3": {"Vzz_1e21_V_per_m2": -2.51, "asymmetry": 0.4, "Vzz_axis": "towards a neighbouring Mn", "isotope": "55Mn", "quadrupole_coupling_size_MHz": 20.0, "highest_NQR_line_MHz": 5.83}, "Mn4": {"Vzz_1e21_V_per_m2": -2.27, "asymmetry": 0.42, "Vzz_axis": "towards a neighbouring Mn", "isotope": "55Mn", "quadrupole_coupling_size_MHz": 18.1, "highest_NQR_line_MHz": 5.26}, "Mn5": {"Vzz_1e21_V_per_m2": 0.79, "asymmetry": 0.16, "Vzz_axis": "at 25° to its shortest bond (to Mn)", "isotope": "55Mn", "quadrupole_coupling_size_MHz": 6.34, "highest_NQR_line_MHz": 1.89}, "Mn6": {"Vzz_1e21_V_per_m2": -0.74, "asymmetry": 0.95, "Vzz_axis": "at 18° to its shortest bond (to Mn)", "isotope": "55Mn", "quadrupole_coupling_size_MHz": 5.93, "highest_NQR_line_MHz": 1.58}, "Mn7": {"Vzz_1e21_V_per_m2": -2.56, "asymmetry": 0.34, "Vzz_axis": "towards a neighbouring Mn", "isotope": "55Mn", "quadrupole_coupling_size_MHz": 20.4, "highest_NQR_line_MHz": 6.0}, "Mn8": {"Vzz_1e21_V_per_m2": -0.67, "asymmetry": 0.84, "Vzz_axis": "at 69° to its shortest bond (to Mn)", "isotope": "55Mn", "quadrupole_coupling_size_MHz": 5.38, "highest_NQR_line_MHz": 1.46}}}, "ground_state": {"method": "r²SCAN", "program": "dft", "energy_above_hull_meV_per_atom": 46, "magnetic_order": "ferrimagnetic"}, "notes_on_the_results": {"notes": ["By Löwdin's projections, Mn2's d orbitals hold 5.79 electrons, and dxy + dx²−y² − (dxz + dyz)/2 − dz² is −0.17, with z along the axis of Vzz; Mn3's d orbitals hold 5.78 electrons, and dxy + dx²−y² − (dxz + dyz)/2 − dz² is −0.17, with z along the axis of Vzz; Mn7's d orbitals hold 5.79 electrons, and dxy + dx²−y² − (dxz + dyz)/2 − dz² is −0.15, with z along the axis of Vzz. These counts move charge from anions to cations, so they compare only between sites with like neighbours, and to about 0.03 electron. A positive imbalance makes Vzz more positive, but uneven p orbitals, which aren't counted, often outweigh it.", "At Ta1, Ta2, Ta3 and W, a coarser mesh of k-points may change the gradient by up to a quarter, or by 0.04 × 10²¹ V/m² where it is small.", "Where the asymmetry is near 1, Vzz's sign and axis say little.", "The remaining notes are on the crystal's structure and ground state.", "The crystal's relaxation began in space group P3m1 with 12 atoms in the primitive cell, and didn't keep that symmetry.", "Against the structure on which the magnetic orders were first compared, the lowest one's relaxation strains the crystal by up to 2.0% and shifts atoms by up to 0.13 Å."]}, "run_times": {"this_property": ["r²SCAN single point with electric field gradients, 2 runs (12 atoms, spin-polarised): 3.5 min (600 k-points) and 7.6 min (1,144 k-points) on 16 vCPUs (AMD EPYC).", "r²SCAN single point (12 atoms, 700 k-points, spin-polarised): 5.7 min on 16 vCPUs (AMD EPYC).", "Together these used 4.5 vCPU-hours."]}}